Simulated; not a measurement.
{"formula": "Bi12ZnO20", "space_group": "I23", "property": "electric field gradients and quadrupole couplings", "method": {"name": "r²SCAN", "program": "dft", "known_error": "In our tests on 74 crystals, none a known magnet or with a U, 83 quadrupole couplings lay typically 10% from the measured ones, but small ones can be far off, and in four salts with nearly degenerate d orbitals Fe's Mössbauer splittings were mostly 1.6 to 3 times too large."}, "notes": ["The gradients are for atoms at rest. Vzz is the tensor's principal value of largest size. A coupling is the size of eQVzz/h, for the isotope's tabulated quadrupole moment Q (Stone, IAEA, INDC(NDS)-0833, 2021, and for Bi arXiv:2503.19488). A site's number counts its element's sites in the structure's order. The gradients are calculated with harder PAW data than usual, which can change the gradients at elements other than Bi by about a tenth.", "Spin–orbit coupling is left out, which can move the gradients at and beside Bi. In our tests it moved some heavy elements' by next to nothing, and Bi's in Bi₂Se₃ by over half.", "The gradients are those of the magnetic state, whose order, uneven filling of the orbitals or slight distortion can give a site a gradient or an asymmetry that the structure's symmetry forbids. Where it makes a site's atoms differ, the largest is given. An NQR line leaves out the hyperfine field of that order, which would split it.", "The remaining notes are on the crystal's structure and ground state.", "Without a U, r²SCAN can turn an insulating oxide or halide with moments into a metal.", "r²SCAN can give a metal moments that are too large, or that the real one lacks, and can choose the wrong order."], "caution": "Some of these results are doubtful; see the notes after them.", "values": {"sites": {"Bi": {"Vzz_1e21_V_per_m2": -63.5, "asymmetry": 0.18, "Vzz_axis": "at 13° to its shortest bond (to O)", "isotope": "209Bi", "quadrupole_coupling_size_MHz": 648, "highest_NQR_line_MHz": 108}, "Zn": {"Vzz_1e21_V_per_m2": 0.0}, "O1": {"Vzz_1e21_V_per_m2": -0.31, "asymmetry": 0.0, "isotope": "17O", "quadrupole_coupling_size_MHz": 0.19, "highest_NQR_line_MHz": 0.057}, "O2": {"Vzz_1e21_V_per_m2": -6.71, "asymmetry": 0.0, "isotope": "17O", "quadrupole_coupling_size_MHz": 4.15, "highest_NQR_line_MHz": 1.25}, "O3": {"Vzz_1e21_V_per_m2": 5.74, "asymmetry": 0.73, "isotope": "17O", "quadrupole_coupling_size_MHz": 3.55, "highest_NQR_line_MHz": 0.983}}}, "structure": {"cell": {"a": 10.09}, "sites": [["Bi", "24f", 0.0068, 0.1733, 0.6854], ["Zn", "2a", 0, 0, 0], ["O", "8c", 0.114, 0.114, 0.114], ["O", "8c", 0.313, 0.313, 0.313], ["O", "24f", 0.0145, 0.3669, 0.2509]], "relaxed_in": "r²SCAN", "starting_structure": "a calculated one from the Open Quantum Materials Database"}, "ground_state": {"method": "r²SCAN", "program": "dft", "energy_above_hull_meV_per_atom": 58, "magnetic_order": "ferromagnetic", "kind_of_order_is_decided_in_this_method": false}, "notes_on_the_results": {"notes": ["By Löwdin's projections, Bi's p orbital along the axis of Vzz holds 0.68 electrons, and the two across it 0.54 each on average. These counts move charge from anions to cations, so they compare only between sites with like neighbours, and to about 0.03 electron. In our tests an imbalance of under 0.2 electron followed the gradient poorly.", "At O1, O2 and O3, a coarser mesh of k-points may change the gradient by up to a quarter, or by 0.04 × 10²¹ V/m² where it is small.", "The remaining notes are on the crystal's structure and ground state.", "The magnetic order is undecided, since the lowest states are too close to rank with confidence.", "The ground state's Fermi level lies about 0.3 eV below a gap of about 2.6 eV, with 2 holes between them for every 33 atoms."]}, "run_times": {"this_property": ["r²SCAN single point with electric field gradients, 2 runs (33 atoms, spin-polarised, 800 eV cutoff): 2.2 min (5×5×5 k-mesh) and 4.0 min (6×6×6 k-mesh) on 16 vCPUs (AMD EPYC).", "r²SCAN single point (33 atoms, 6×6×6 k-mesh, spin-polarised): 1.8 min on 16 vCPUs (AMD EPYC).", "Together these used 2.1 vCPU-hours."]}}